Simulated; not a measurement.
{"molecule": "S(NMe2)2", "what": "The cross section and rate for the ionisation of bis(dimethylamido)sulfur by electrons, with its polarisability, in the gas", "formula": "C4H12N2S", "ligands": {"NMe2": "dimethylamido"}, "about": "Each species is calculated as one molecule in vacuum, in its lowest form found. Molecules are chosen to fill series, and some have never been made.", "series": ["The ions of M(NMe2)2, in the gas", "The ions of SX2, in the gas", "The ions of SH₂₋ₙ(NMe2)ₙ, in the gas"], "method": {"structure": "The lowest form found of the neutral, a singlet, from starts that the learned potential OrbMol-v2 proposed. It was relaxed in ωB97X-D3(BJ), in PySCF.", "cross_section": "The binary-encounter-Bethe (BEB) model of Kim and Rudd (Phys. Rev. A 50, 3954), a formula with no fitted constant, on the binding and kinetic energies of Hartree–Fock orbitals from PySCF 2.15.1. Those are in def2-TZVP. The level with the largest share (100%) of the orbital that ωB97X-D3(BJ)'s ion lacks is moved to ωB97M-V's vertical ionisation energy, as is any that lies above that, and the others keep Hartree–Fock's energies, which are often too deep. The rates depend strongly on those levels, so they're rougher than the peak. It's the total over all the ions that a collision gives, but leaves out excitation followed by autoionisation. Orbitals of like energies are listed together. Atoms beyond Ne have that basis uncontracted, and SBKJC core potentials, after Huo and Kim (Chem. Phys. Lett. 319, 576). Ionisation from those cores is left out.", "on_G₀W₀'s_levels": "The same sum, on ωB97X-D3(BJ)'s orbitals in that basis, with their binding energies from PySCF's G₀W₀ (density-fitted, by analytic continuation), and with no level moved. Each estimates a band of the photoelectron spectrum, without spin–orbit coupling, though beyond about 20 eV a real band often breaks up into satellites. Levels that DFT puts deeper than 40 eV only keep DFT's energies, and are marked so. A level's make-up is Löwdin's, in the free atoms' orbitals.", "dipole_and_polarisability": "ωB97M-V without its VV10 term, in PySCF, with all electrons in x2c-TZVPPall and diffuse functions. The polarisability is the electronic part alone, from the dipole in small static fields."}, "checks_against_measurements": ["On 13 measured peak cross sections of main-group molecules (etchants, CO2 and halides of Si, Ga, Ge and Sn), BEB on Hartree–Fock's levels is off by a mean of 1.54 Å² (20.6%), and it misses the limits that were set beforehand (20% in values, 50% in their differences, and 85% of those with the right sign). Its mean signed error is -9.8%, and its largest is 3.71 Å². Its differences between related molecules are 38% off, and 10 of the 11 that are clearly not zero have the right sign. On those 13, BEB on G₀W₀'s levels is off by 22.7%, and misses the limits too. On 7 more (alcohols, oxides of nitrogen and C2H2), which are too few to judge, the two are off by 12.5% and 20.6%, or 16.1% and 19.5% with a rough value for SiMe4.", "The rates, and the cross sections away from the peak, aren't checked.", "On 240 measured photoelectron bands up to 20 eV, of 50 small closed-shell molecules with no metal (matched in order), G₀W₀ is off by a mean of 0.24 eV (1.6%) and at most 1.0 eV, which passes the limit of 3% that was set beforehand. On 58 measured first bands of closed shells, many with heavy atoms, G₀W₀ is off by a mean of 0.15 eV (1.3%) and at most 0.5 eV, which passes the limit of 3% that was set beforehand. Radicals' aren't checked.", "On 16 measured polarisabilities (of hydrides, halides, three metallocenes and OsO4), ωB97M-V is off by a mean of 0.31 Å³ (3.6%), which passes the limit of 6% that was set beforehand, as do its trends. It had no case like this one, so this counts as unchecked."], "vertical_ionisation_energy_eV": {"ωB97M-V": 8.25, "PBE0-D3(BJ)": 7.94, "r²SCAN-D4": 7.74, "B2GP-PLYP-D3(BJ)": 8.08, "CCSD(T)": 8.21}, "Hartree–Fock_orbitals_[binding_eV,kinetic_eV,electrons]": [[9.3, 25.1, 2], [9.5, 45.4, 2, "moved to the ionisation energy"], [10.5, 42.8, 2], [12.8, 29.0, 2], [14.1, 33.0, 4], [14.4, 32.4, 2], [14.6, 28.4, 2], [15.1, 26.5, 2], [16.0, 25.3, 2], [16.5, 35.5, 2], [16.6, 28.2, 2], [17.2, 32.0, 2], [17.6, 25.7, 2], [18.0, 32.4, 2], [20.9, 35.3, 2], [23.4, 38.1, 2], [26.1, 37.0, 4], [26.4, 27.7, 2], [32.8, 48.1, 2], [34.2, 40.8, 2], [306.2, 436.0, 8], [423.6, 601.9, 4]], "BEB_cross_section_Å²": {"10 eV": 0.42, "12 eV": 1.26, "15 eV": 2.76, "20 eV": 6.57, "30 eV": 12.5, "50 eV": 17.6, "70 eV": 18.7, "100 eV": 18.3, "200 eV": 14.5, "500 eV": 8.48, "1000 eV": 5.13}, "its_peak": {"eV": 74, "Å²": 18.8}, "BEB_rate_coefficient_for_Maxwellian_electrons_m³_per_s": {"kT = 2 eV": {"value": 6.4e-16, "with_the_methods'_highest_and_lowest_ionisation_energies": [6.4e-16, 7.6e-16]}, "kT = 3 eV": {"value": 4.3e-15, "with_the_methods'_highest_and_lowest_ionisation_energies": [4.3e-15, 4.8e-15]}, "kT = 5 eV": {"value": 2.5e-14, "with_the_methods'_highest_and_lowest_ionisation_energies": [2.5e-14, 2.7e-14]}, "kT = 10 eV": {"value": 1.3e-13, "with_the_methods'_highest_and_lowest_ionisation_energies": [1.3e-13, 1.3e-13]}}, "on_G₀W₀'s_levels": {"G₀W₀_levels_[binding_eV,kinetic_eV,electrons,make-up]": [[8.4, 46.5, 2, "76% N 2p"], [8.7, 25.5, 2, "89% S 3p"], [9.5, 44.5, 2, "60% N 2p"], [12.0, 29.2, 2, "42% S 3p"], [13.3, 33.4, 4, "55% C 2p, 34% H 1s"], [13.5, 32.6, 2, "44% C 2p, 29% H 1s"], [13.8, 29.1, 2, "59% C 2p, 39% H 1s"], [14.3, 27.0, 2, "59% C 2p, 37% H 1s"], [15.1, 25.8, 2, "52% C 2p, 29% H 1s"], [15.3, 28.4, 2, "52% C 2p, 26% H 1s"], [15.3, 36.7, 2, "47% C 2p, 31% N 2p"], [15.9, 32.8, 2, "42% C 2p, 28% N 2p"], [16.1, 25.3, 2, "44% C 2p, 24% N 2p"], [16.6, 33.4, 2, "35% C 2p, 32% N 2p"], [18.8, 36.7, 2, "28% H 1s, 26% C 2p"], [20.8, 39.1, 2, "27% H 1s, 25% C 2s"], [23.1, 28.3, 2, "31% N 2p, 30% S 3s"], [23.1, 38.2, 4, "47% C 2s, 30% H 1s"], [27.9, 49.0, 2, "47% N 2s, 23% C 2s"], [29.0, 40.6, 2, "44% N 2s"], [280.2, 435.5, 8, "99% C 1s", "DFT's"], [392.5, 601.4, 4, "100% N 1s", "DFT's"]], "BEB_cross_section_Å²": {"10 eV": 0.575, "12 eV": 1.56, "15 eV": 3.5, "20 eV": 8.06, "30 eV": 14.7, "50 eV": 20.0, "70 eV": 21.1, "100 eV": 20.4, "200 eV": 16.0, "500 eV": 9.28, "1000 eV": 5.6}, "its_peak": {"eV": 72, "Å²": 21.1}, "BEB_rate_coefficient_for_Maxwellian_electrons_m³_per_s": {"kT = 2 eV": 8e-16, "kT = 3 eV": 5.4e-15, "kT = 5 eV": 3.1e-14, "kT = 10 eV": 1.5e-13}, "agreement": "Its first level, at 8.44 eV, is 2% above ωB97M-V's vertical ionisation energy. Its peak is 12% above that on Hartree–Fock's levels, and its rate at kT = 3 eV is 25% above theirs."}, "in_ωB97M-V": {"dipole_moment_D": 2.21, "mean_polarisability_Å³": 13.5}, "atoms_in_ωB97X-D3(BJ)_Å": "S 0.000 0.000 0.000; C 0.193 2.281 -1.415; N -0.431 1.585 -0.302; C -1.793 2.007 -0.022; H -0.345 2.122 -2.371; H 0.212 3.366 -1.215; H 1.227 1.928 -1.532; H -1.810 3.087 0.204; H -2.171 1.460 0.852; H -2.477 1.828 -0.874; C -0.099 -1.037 -2.481; N -0.659 -1.026 -1.140; C -2.083 -1.312 -1.087; H -0.555 -0.273 -3.140; H 0.983 -0.851 -2.425; H -0.262 -2.024 -2.946; H -2.414 -1.320 -0.039; H -2.283 -2.304 -1.527; H -2.688 -0.567 -1.642", "run_times": ["ωB97X-D3(BJ) relaxations of a neutral species, with its vibrations, and its single points in four functionals and with spin–orbit coupling, and its ions at that structure, its Hartree–Fock orbitals and its dipole in small fields, in PySCF (19 atoms): 730 s on 8 vCPUs (AMD EPYC).", "ωB97X-D3(BJ) single points of a neutral and its cation, with the neutral's Hartree–Fock orbitals and G0W0 levels, in PySCF (19 atoms): 166 s on 8 vCPUs (AMD EPYC)."]}